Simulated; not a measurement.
{"step": "H in the O vacancy → the vacancy + H on a nearby anion, in a cell of charge +1", "site": "a vacancy of O", "place": "0.9 Å into the amorphous Al₂O₃ from interface 1, amorphous ZrO₂ under amorphous Al₂O₃", "stack": "amorphous ZrO₂ on amorphous Al₂O₃", "series": ["the reactions of one O vacancy (at O201, a vacancy of O) in a stack of amorphous ZrO₂ on amorphous Al₂O₃, by the reagent", "the step H in the O vacancy → the vacancy + H on a nearby anion, in a cell of charge +1, at the O vacancy of amorphous Al₂O₃ in a stack of amorphous ZrO₂ on amorphous Al₂O₃, by its depth at interface 1, amorphous ZrO₂ under amorphous Al₂O₃", "H in the O vacancy → the vacancy + H on a nearby anion, in a cell of charge +1, at the vacancy that O201 leaves in a stack of amorphous HfO₂ on amorphous Al₂O₃, and in stacks made from the same glass, by the share of Zr among Hf and Zr"], "model": "The clean cell has 250 atoms and is 11.0 × 11.0 Å in the plane. It repeats 12 Å of amorphous ZrO₂ and 11 Å of amorphous Al₂O₃, with no vacuum. The periodic stack has 12 Å of amorphous ZrO₂ and 11 Å of amorphous Al₂O₃, with two abrupt interfaces and no hydrogen. Both glasses were melted and quenched together, with walls to keep their cations from mixing, on the learned potential NEP89, and then annealed on the learned potential PET-MAD, while a restraint kept the layers from polarising along the normal. This one was chosen from 8 that r²SCAN relaxed, by their energies, gaps, built-in fields and odd coordinations. It was made with Hf, of which Zr then replaced all. r²SCAN aged it by keeping whichever of 294 local disturbances lowered it, and relaxed its atoms and its period at a fixed area. The glass rearranged a little on that replacement, with atoms moving by up to 1.3 Å. It is one model of many possible local structures.", "method": "Plane-wave PAW DFT in our DFT code, with waves that fade out about a cutoff of 510 eV and end at 561, the one k-point (¼, ¼, ¼) and 0.01 eV of Gaussian smearing. A model of springs sketched routes for this step, with its possible partners and the sides from which they meet. A learned potential followed those, and proposed 4 routes. The meta-GGA r²SCAN took a single point at each one's top, and relaxed the ends of each, with all atoms free in a fixed lattice. It ran a climbing-image nudged elastic band of five inner images on 2 of them, and the one with about the lowest top is given, with a preference for the named bonds and for low ends. The screened hybrid HSE06 then relaxed that route's ends and band again. The values in the double range-separated hybrid HISS are single points on HSE06's structures. A charge's periodic images are removed by this study's own solution of Komsa and Pasquarello's model for layered dielectrics. A band edge is the bulk's in the same functional, lined up by the potential in its layer. Every functional's start, top and end were solved with a search for lower electronic states. This is one step at one site of one model, and another mechanism can be lower. The energies have no vibrations, tunnelling or temperature.", "known_errors": "Against 10 measured activation energies of H₂'s reaction with dangling bonds and of the H's loss, with zero-point terms, HSE06 was 0.35 eV off on average (16% of their size). That missed our marks, but beat predicting no change between like cases. The others' mean misses were: HISS 0.36 eV (17%), r²SCAN 0.39 eV (18%). At the Si and Ge of a channel, its barriers counted from H₂ in the gas were on average 0.33 eV too low (21%), and its energies to free an H atom 0.48 eV too high (18%). Some of the measured barriers count from H₂ dissolved in the oxide, which could move that first error by 0.1 eV (6%) either way. Those are all in Si, SiGe, SiC or SiO₂, and no other material's, passivant's or step's energy was checked. In 162 cases drawn at random, a wider search from another seed found a top over 0.1 eV lower in r²SCAN for 11, by up to 1.05 eV (65% of its barrier). In 124 cases, VASP's r²SCAN barrier on the same structures differed by 0.01 eV on average (0.9%).", "notes": ["In r²SCAN another route's end, with the products placed otherwise, lies 0.47 eV under this one's, so the barrier from there is that much higher.", "The two paths differ in whether Zr2–O50, Zr27–O44, Zr38–O46 and Zr15–H251 change, so some of the functionals' spread may come from that."], "conventions": "The reaction energy is the end's less the start's. Each is this route's own local minimum, with the reactants or the products side by side, and their lowest form can lie well under it. Atoms keep their numbers in the clean stack, but for added ones and the site's own H, which follow those, and z runs across the layers. Each near atom is given in one periodic image, so a bond may cross the cell's edge. An IAO charge is an atom's charge in our DFT code's intrinsic atomic orbitals. This thin cell's gap is wider than the bulk's, so it can hold a carrier on atoms that it would leave in a thick layer.", "bonds_in_HSE06": {"broken": ["Zr2–O50", "Zr15–O66", "Zr27–O44", "Zr36–O237", "Zr38–O46", "O86–Al161", "Al158–H251"], "formed": ["Zr9–O237", "O66–H251"]}, "barrier_eV": {"HSE06": 3.05, "HISS": 3.31, "r²SCAN": 3.13}, "reverse_barrier_eV": {"HSE06": 0.63, "HISS": 0.71, "r²SCAN": 0.43}, "reaction_energy_eV": {"HSE06": 2.42, "HISS": 2.6, "r²SCAN": 2.69}, "agreement_of_the_functionals": {"spread_of_the_barrier": "0.26 eV, or 9% of HSE06's barrier", "all_give_the_reaction_energy_one_sign": true}, "paths": {"HSE06": {"distance_along_it_angstrom": [0.0, 1.06, 1.91, 3.07, 3.76, 4.39, 5.07], "uncorrected_energy_eV": [0.0, -0.02, 0.23, 3.06, 2.59, 2.47, 2.43], "lengths_angstrom": {"Zr2–O50": [2.24, 2.24, 2.26, 2.25, 2.32, 2.59, 3.02], "Zr9–O237": [2.9, 2.38, 2.27, 2.26, 2.24, 2.23, 2.21], "Zr15–O66": [2.62, 2.64, 2.71, 2.7, 2.93, 3.09, 3.2], "Zr27–O44": [2.49, 2.51, 2.56, 2.68, 2.75, 2.79, 2.86], "Zr36–O237": [2.21, 2.93, 3.16, 3.18, 3.19, 3.19, 3.2], "Zr38–O46": [2.43, 2.65, 2.79, 2.78, 2.79, 2.81, 2.87], "O66–H251": [2.74, 2.73, 2.41, 1.2, 0.98, 0.99, 1.01], "O86–Al161": [2.06, 2.65, 2.72, 2.72, 2.72, 2.72, 2.73], "Al158–H251": [1.65, 1.66, 1.68, 1.74, 2.16, 2.27, 2.25]}}, "r²SCAN": {"distance_along_it_angstrom": [0.0, 0.79, 1.47, 2.13, 2.97, 3.65, 4.25], "uncorrected_energy_eV": [0.0, 0.02, 0.1, 0.84, 3.13, 2.8, 2.71], "lengths_angstrom": {"Zr9–O237": [2.84, 2.47, 2.3, 2.27, 2.27, 2.26, 2.25], "Zr15–O66": [2.57, 2.58, 2.6, 2.65, 2.63, 2.86, 3.01], "Zr15–H251": [3.71, 3.69, 3.5, 3.06, 2.69, 2.46, 2.42], "Zr36–O237": [2.22, 2.74, 3.06, 3.1, 3.11, 3.12, 3.1], "O66–H251": [2.74, 2.72, 2.56, 2.1, 1.18, 0.99, 0.99], "O86–Al161": [2.06, 2.52, 2.65, 2.65, 2.65, 2.66, 2.64], "Al158–H251": [1.65, 1.66, 1.67, 1.68, 1.76, 2.18, 2.29]}}}, "hydrogen's_vibrations_in_r²SCAN": {"moving_atoms_with_all_others_held": ["H251"], "harmonic_modes_per_cm": {"start": [705, 746, 1610], "top": ["1073i", 822, 1665], "end": [978, 1136, 2986]}, "zero_point_energy_to_add_eV": {"barrier": {"H": -0.036, "D": -0.025}, "reverse_barrier": {"H": -0.162, "D": -0.115}, "reaction_energy": {"H": 0.126, "D": 0.089}}}, "rates": {"about": "Estimates as (kT/h) exp(−barrier/kT), with any zero-point term above, and with no entropy or tunnelling. They are for atoms that already lie as at that end, so the supply of a reactant isn't in them. A barrier under 0.15 eV has none, nor has a path with no top between its ends, or an end that is held or that lies over a dip. The isotope ratio is from the harmonic partition functions of the modes above. An error of 0.1 eV is a factor of 18 at 125 °C, and of 6 at 400 °C.", "forward at 125 °C": {"log10_per_second": {"HSE06": -25.2, "HISS": -28.5, "r²SCAN": -26.2}, "spread_in_decades": 3.3, "rate_over_that_with_D_for_every_moving_H": 1.5}, "forward at 400 °C": {"log10_per_second": {"HSE06": -9.4, "HISS": -11.4, "r²SCAN": -10.0}, "spread_in_decades": 2.0, "rate_over_that_with_D_for_every_moving_H": 1.4}, "reverse at 125 °C": {"log10_per_second": {"HSE06": 7.0, "HISS": 6.0, "r²SCAN": 9.5}, "spread_in_decades": 3.5, "rate_over_that_with_D_for_every_moving_H": 4.0}, "reverse at 400 °C": {"log10_per_second": {"HSE06": 9.6, "HISS": 9.0, "r²SCAN": 11.1}, "spread_in_decades": 2.1, "rate_over_that_with_D_for_every_moving_H": 2.3}}, "electrons_in_HSE06": {"gap of amorphous ZrO₂, eV": 5.06, "start": {"iao_charges": {"H251": -0.28, "Al158": 1.1, "Al123": 1.29, "Zr17": 1.65, "O66": -0.89}}, "top": {"iao_charges": {"H251": 0.17, "Al158": 0.9, "Al123": 1.23, "Zr17": 1.55, "O66": -0.88}, "localised orbitals over the valence edge of amorphous ZrO₂": [{"eV": 2.33, "spin": "both", "filling": 1.0, "largest_shares": {"H251": 0.27, "Al158": 0.21, "O66": 0.14, "Zr17": 0.09}}, {"eV": 5.01, "spin": "both", "filling": 0.0, "largest_shares": {"Zr17": 0.27, "H251": 0.06, "Zr2": 0.06, "Zr12": 0.04}}]}, "end": {"iao_charges": {"H251": 0.35, "Al158": 0.7, "Al123": 1.18, "Zr17": 1.57, "O66": -0.8}, "localised orbitals over the valence edge of amorphous ZrO₂": [{"eV": 2.52, "spin": "both", "filling": 1.0, "largest_shares": {"Al158": 0.4, "Zr17": 0.16, "Al123": 0.07}}, {"eV": 5.18, "spin": "both", "filling": 0.0, "largest_shares": {"Zr17": 0.3, "Zr15": 0.06, "Zr23": 0.05}}]}}, "ends_in_HSE06": {"start": [{"atom": "H251", "bonds_angstrom": {"Al158": 1.65}}, {"atom": "Al158", "bonds_angstrom": {"H251": 1.65, "O245": 1.785, "O66": 1.789, "O232": 1.828}, "bond_angles_degrees": [96.5, 105.5, 106.5, 114.6, 115.1, 116.6]}, {"atom": "Al123", "bonds_angstrom": {"O221": 1.751, "O116": 1.755, "O188": 1.784, "O100": 1.821}, "bond_angles_degrees": [90.3, 92.3, 105.2, 109.5, 114.4, 132.3]}, {"atom": "Zr17", "bonds_angstrom": {"O50": 2.003, "O197": 2.081, "O210": 2.115, "O93": 2.121, "O85": 2.158, "O81": 2.342}}, {"atom": "O66", "bonds_angstrom": {"Al158": 1.789, "Zr29": 2.179, "Zr13": 2.293, "Zr15": 2.625}, "bond_angles_degrees": [99.5, 101.5, 103.4, 107.9, 118.1, 124.0]}], "end": [{"atom": "H251", "bonds_angstrom": {"O66": 1.014}}, {"atom": "Al158", "bonds_angstrom": {"O245": 1.828, "O66": 1.886, "O232": 1.904}, "bond_angles_degrees": [94.8, 99.6, 109.1]}, {"atom": "Al123", "bonds_angstrom": {"O221": 1.796, "O188": 1.808, "O100": 1.824, "O116": 1.825}, "bond_angles_degrees": [87.4, 87.7, 97.3, 109.9, 115.2, 134.8]}, {"atom": "Zr17", "bonds_angstrom": {"O50": 2.056, "O197": 2.092, "O210": 2.114, "O85": 2.153, "O93": 2.35, "O81": 2.476}}, {"atom": "O66", "bonds_angstrom": {"H251": 1.014, "Al158": 1.886, "Zr29": 2.235, "Zr13": 2.423}, "bond_angles_degrees": [95.5, 97.2, 102.2, 115.0, 119.6, 127.0]}]}, "near_atoms_in_HSE06_angstrom": {"start": {"H251": [0.17, 0.5, 1.46], "O66": [-0.79, -1.02, -0.6], "Al158": [-0.78, -0.82, 1.18], "O50": [1.78, 0.36, -0.89], "Zr17": [1.16, 2.15, -0.24], "O85": [-0.36, 1.65, -1.69], "Zr29": [-1.96, 0.39, -1.78], "Zr15": [1.68, -1.71, -1.15], "O245": [0.23, -2.25, 1.54], "O221": [2.85, -1.3, 0.61], "O197": [-0.5, 3.06, 0.61], "O238": [-2.98, 0.76, -0.09], "O232": [-2.4, -0.8, 2.01], "O44": [0.42, -3.35, -1.03], "Al123": [2.63, -0.75, 2.25], "O118": [-2.82, -1.47, -2.13], "O179": [1.13, -1.5, -3.1], "Zr13": [-1.85, -3.0, -1.07], "Zr2": [3.97, 0.29, -0.46], "O100": [3.13, 0.99, 2.39], "O81": [1.66, 3.35, 1.71], "O188": [1.58, -1.33, 3.58], "O88": [-3.21, -2.61, 0.43], "O237": [-2.03, 0.25, -4.04], "O243": [-0.64, 2.54, 3.72], "Al124": [-3.04, -2.54, 2.46], "Zr27": [1.84, -5.21, -1.88], "Zr36": [-0.52, 0.08, -5.64], "Zr9": [-3.65, 2.66, -4.12], "O86": [1.17, 0.46, -10.38], "O46": [-1.39, 1.18, -10.61], "Zr38": [0.63, 2.36, -11.28], "Al161": [2.81, 0.04, -11.56]}, "top, those over 0.1 Å from the start": {"H251": [0.0, 0.0, 0.0], "O66": [-0.71, -0.83, -0.5], "Al158": [-0.77, -0.75, 1.37], "O50": [1.88, 0.36, -1.24], "Zr17": [1.16, 2.04, -0.19], "Zr29": [-2.05, 0.51, -1.72], "O245": [0.1, -2.29, 1.63], "O221": [2.77, -1.2, 0.58], "O238": [-3.09, 0.8, -0.05], "O232": [-2.45, -0.74, 2.08], "O44": [0.36, -3.25, -0.98], "Al123": [2.55, -0.68, 2.25], "O118": [-2.69, -1.46, -2.04], "O179": [1.18, -1.59, -3.15], "O100": [3.08, 1.04, 2.47], "O237": [-2.56, 0.5, -3.74], "Zr36": [-0.27, 0.09, -5.92], "Zr9": [-3.6, 2.48, -4.03], "O86": [0.87, 0.57, -10.22], "O46": [-1.63, 1.01, -10.63], "Al161": [3.08, -0.01, -11.7]}, "end, those over 0.1 Å from the start": {"H251": [-0.09, -0.51, -0.76], "O66": [-1.0, -0.81, -0.42], "Al158": [-0.64, -0.58, 1.42], "O50": [1.28, 0.05, -1.09], "Zr17": [1.01, 1.86, -0.16], "O85": [-0.5, 1.68, -1.68], "Zr29": [-2.19, 0.55, -1.73], "Zr15": [1.92, -1.84, -1.21], "O245": [0.18, -2.21, 1.62], "O221": [2.88, -1.18, 0.57], "O238": [-3.12, 0.88, -0.02], "O232": [-2.41, -0.69, 2.11], "O44": [0.37, -3.14, -0.98], "Al123": [2.49, -0.61, 2.22], "O179": [1.37, -1.67, -3.23], "Zr2": [4.23, 0.13, -0.48], "O100": [3.12, 1.09, 2.46], "O237": [-2.6, 0.53, -3.78], "Zr27": [1.82, -5.42, -1.92], "Zr36": [-0.3, 0.09, -5.96], "Zr9": [-3.61, 2.48, -4.06], "O86": [0.85, 0.59, -10.24], "O46": [-1.68, 0.96, -10.61], "Zr38": [0.69, 2.38, -11.39], "Al161": [3.08, -0.01, -11.7]}}, "other_routes_in_r²SCAN": ["Its top lies 0.00 eV over the given one's."], "run_times": ["r²SCAN relaxation in our DFT code (250 atoms): 46 s on 16 vCPUs (AMD EPYC).", "r²SCAN single point with a search for lower states in our DFT code, 4 runs (250 atoms): 138 to 642 s each on 16 vCPUs (AMD EPYC, AMD EPYC 9755, Intel Xeon).", "sketches of the reaction's routes from a model of springs: 3 s on 2 vCPUs (Intel Xeon).", "searches for saddles and their ends with a learned potential, and not DFT (250 atoms): 38 s on one shared H100.", "r²SCAN single point in our DFT code, 4 runs (250 atoms): 41 to 65 s each on 16 vCPUs (AMD EPYC, AMD EPYC 9755, Intel Xeon).", "r²SCAN relaxation of a reaction's end in our DFT code, 8 runs (250 atoms): 106 to 348 s each on 16 vCPUs (Intel Xeon).", "r²SCAN elastic band in our DFT code, 2 runs (250 atoms): 1,353 to 1,733 s each on 16 vCPUs (Intel Xeon).", "HSE06 relaxation in our DFT code (250 atoms): 357 s on 16 vCPUs (AMD EPYC).", "HSE06 single point with a search for lower states in our DFT code (250 atoms): 613 s on 32 vCPUs (AMD EPYC).", "HSE06 relaxation of a reaction's end in our DFT code, 2 runs (250 atoms): 17 to 36 s each on one H100.", "HSE06 elastic band in our DFT code (250 atoms): 96 s on one H100.", "HSE06 single point with a search for lower states in our DFT code, 3 runs (250 atoms): 39 to 43 s each on one H100.", "HISS single point with a search for lower states in our DFT code, 3 runs (250 atoms): 60 to 121 s each on one H100.", "HISS single point with a search for lower states in our DFT code (250 atoms): 638 s on 32 vCPUs (AMD EPYC).", "r²SCAN displacements of hydrogen in our DFT code, 3 runs (250 atoms): 153 to 573 s each on 16 vCPUs (AMD EPYC, Intel Xeon)."]}